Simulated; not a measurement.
{"formula": "CuMnPu2O8", "space_group": "Cmmm", "property": "Bader charges", "method": {"name": "r²SCAN+U (U = 1.7 eV on Mn and 1 eV on Pu), with Bader's analysis of the density", "program": "our DFT code", "known_error": "In our tests on over 100 crystals, our DFT code's and VASP's mean charges of an element differed by 0.01 e in the median, and by about 0.3 e at most, in perchlorates, where our DFT code's match a calculation with all the electrons."}, "notes": ["Sites are numbered by element in the order of the structure's list, and are given only where an element's atoms differ by 0.05 e or more.", "A Bader charge is not an oxidation state: in a salt it's usually smaller, and in an alloy it also counts how the atoms share the space.", "Our own script averages the atoms' charges, and gives any maximum of the density on a bond between two like atoms of a non-metal or metalloid to those atoms.", "The values leave out spin–orbit coupling.", "The remaining notes are on the crystal's structure and ground state.", "r²SCAN binds monovalent Cu in oxides too weakly against divalent Cu and the metal, by about 0.1 eV for each Cu atom in our test against measurement. So it makes Cu₂O unstable against CuO and Cu, though the real one is stable.", "An order of f orbitals can distort a crystal far more here than it really does.", "The ground state's two gaps alone don't show whether spin–orbit coupling has inverted the bands.", "r²SCAN+U can choose the wrong magnetic order, or give one to a crystal that really has none."], "caution": "The crystal's structure or ground state is in some doubt; see the notes after the results.", "values": {"mean_charges_e": {"Cu": 1.31, "Mn": 2.0, "Pu": 2.64, "O": -1.07}, "charges_of_unlike_sites_e": {"O1": -1.11, "O2": -1.1, "O3": -1.04}, "mean_basin_volumes_Å3": {"Cu": 9.6, "Mn": 7.2, "Pu": 14.6, "O": 12.3}}, "structure": {"cell": {"a": 6.391, "b": 6.572, "c": 6.881}, "sites": [["Cu", "2a", 0, 0, 0], ["Mn", "2d", 0, 0, 0.5], ["Pu", "4l", 0, 0.5, 0.2513], ["O", "4g", 0.2951, 0, 0], ["O", "4h", 0.2915, 0, 0.5], ["O", "8n", 0, 0.1856, 0.2719]], "relaxed_in": "r²SCAN+U (U = 1.7 eV on Mn and 1 eV on Pu)", "starting_structure": "a calculated one from the Alexandria database"}, "ground_state": {"method": "r²SCAN+U", "program": "our DFT code", "energy_above_hull_meV_per_atom": 177, "magnetic_order": "ferrimagnetic"}, "notes_on_the_results": {"notes": ["The remaining notes are on the crystal's structure and ground state.", "The ground state's moments on plutonium are the spins alone, without the orbital moments that spin–orbit coupling brings. The real moments on plutonium, and their order, may be quite different, or they may vanish.", "The gap depends on the magnetic order: on the k-points of the final runs in r²SCAN+U, an order with opposed spins at +19.0 meV per Cu or Mn or Pu atom has a gap about 0.4 eV wider than the given order's.", "An order of the f orbitals strains the crystal by up to 1.1% and shifts atoms by up to 0.09 Å, which is averaged out in the structure that is given.", "The crystal has moments on Cu, which has no U, and in our tests on such compounds so narrow a gap in r²SCAN+U was typically a seventh of HSE06's."]}, "run_times": {"this_property": ["Our DFT code, r²SCAN+U single point with Bader charges (12 atoms, 256 k-points, spin-polarised): 36 s on 16 vCPUs (Intel Xeon)."]}}